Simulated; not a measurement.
{"formula": "Fe2Mo3O8", "space_group": "Cmc2_1", "property": "a calculation that gave no result", "of": {"calculation": "the Raman spectrum"}, "method": {"name": "the Raman spectrum, for the crystal as relaxed in r²SCAN+U (U = 2.5 eV on Fe and 2.7 eV on Mo)", "program": "dft"}, "notes": ["The remaining notes are on the crystal's structure and ground state.", "A U works against bonds between atoms of Mo or W, and favours moments in their place. There are such bonds in this crystal, whose energy above the hull may therefore be much too high, unless the competing phases have them too.", "In our tests on oxides, the gap in r²SCAN with a U missed measured ones by 0.5 eV on average, and was about as often too wide as too narrow.", "r²SCAN+U can choose the wrong magnetic order, or give one to a crystal that really has none.", "With a U, an order of the d orbitals can distort a crystal far more than it really does."], "caution": "The crystal's structure or ground state is in some doubt; see the notes after the results.", "structure": {"cell": {"a": 5.778, "b": 10.014, "c": 10.13}, "sites": [["Fe", "4a", 0, 0.1684, 0], ["Fe", "4a", 0, 0.1685, 0.4403], ["Mo", "4a", 0, 0.3548, 0.7371], ["Mo", "8b", 0.2182, 0.4275, 0.2373], ["O", "4a", 0, 0.0152, 0.8528], ["O", "4a", 0, 0.1654, 0.6345], ["O", "4a", 0, 0.3333, 0.1218], ["O", "4a", 0, 0.4996, 0.3775], ["O", "8b", 0.2342, 0.2449, 0.8471], ["O", "8b", 0.2496, 0.0826, 0.1229]], "relaxed_in": "r²SCAN+U (U = 2.5 eV on Fe and 2.7 eV on Mo)", "starting_structure": "a measured one from the Crystallography Open Database"}, "ground_state": {"method": "r²SCAN+U", "program": "dft", "energy_above_hull_meV_per_atom": 94, "magnetic_order": "antiferromagnetic"}, "notes_on_the_results": {"notes": ["The electrons, or their response, did not reach self-consistency.", "The remaining notes are on the crystal's structure and ground state.", "The crystal's structure is within 0.1 Å of space group P6_3mc.", "The crystal's relaxation began in space group P6_3mc with 26 atoms in the primitive cell, and didn't keep that symmetry.", "Started from a learned potential's guess instead, DFT relaxes the crystal into another form, with space group Cmc2_1 and 12.08 Å³ per atom, which is 5 meV per atom lower, and which the energy above the hull doesn't count."]}, "run_times": {"this_calculation": ["r²SCAN+U finite-difference Γ-point phonons with their ground state, with its SCF unconverged, 2 runs (26 atoms, 48 k-points, spin-polarised): 2.8 to 3.6 h each on 16 vCPUs (AMD EPYC)."]}}